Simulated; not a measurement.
{"series": "NH₃ splitting across the bonds of amorphous LaAlO₃", "what_changes": "the bond", "about": "These values are gathered from the members' own records, and the series may have further members that aren't given here. A pair of members is compared in the methods that have both. The methods disagree on it if two put it in opposite orders, each by more than any stated margin, and it's otherwise too close to tell if one is within that margin. Signs are counted likewise. A percentage is null where the mean size is within the margin. Agreement between methods doesn't show that they're right.", "quantities": [{"quantity": "the lowest top over the free gas, in eV", "methods_and_checks": ["Plane-wave PAW DFT in VASP 6.6.1, at Γ, in periodic amorphous cells with no surface, which a learned potential quenched or annealed and DFT relaxed. The learned potential PET-MAD searched the bonds, and r²SCAN+rVV10 repeated a few. The other methods are single points at its structures. A molecule H–Y splits across a bond M–X, to give M–Y and X–H. It reacts, with no second one to help it, and energies have no zero-point term. A top is a path's highest saddle, and its barrier counts from the lowest minimum found before it, inside the film. A lowest value is among the few bonds that DFT repeated, and a typical one is a mean over about three near the potential's median. Energies over the free gas include the strain of making room in a cell of fixed volume, which a surface would spare, and which can outweigh the bonds' own energies in a dense film or for a large molecule. At a metal, Y usually ends among several cations, of which M is only one and needn't be the nearest, so a film's different bonds can give much the same products. In a silicate X may have no second Si, so that the reaction there cuts no bridge between two Si. These reactions missed our thin check against measurements: the lowest energies of reaction were about 1.1 eV (530%) too low, the measured ones lay between our lowest and typical ones, and one of three orders was wrong. In small molecules all four functionals put such tops about 0.2 eV (15%) under CCSD(T)'s, so their agreement doesn't bound the error. A typical value is also unsure by about 0.2 eV (11 to 27%), from the choice of bonds. In films with a metal, a harder search moved values by up to 0.4 eV (about half their size), and a large molecule's typical ones by far more."], "members": [{"member": "Al–O", "r²SCAN+rVV10": -0.03, "r²SCAN": 0.26, "rev-vdW-DF2": 0.19, "PBE0-D3(BJ)": -0.17}, {"member": "La–O", "note": "M and X stay bonded.", "r²SCAN+rVV10": -0.47, "r²SCAN": -0.16, "rev-vdW-DF2": -0.26, "PBE0-D3(BJ)": -0.56}], "agreement": {"margin": 0.1, "all methods": {"on_each_member's_sign": {"agree": 1, "disagree": 1}, "on_each_pair's_order": {"agree": 1, "disagree": 0}}, "r²SCAN against r²SCAN+rVV10": {"on_each_member's_sign": {"agree": 1, "disagree": 0, "too_close_to_tell": 1}, "on_each_pair's_order": {"agree": 1, "disagree": 0}, "mean_difference": 0.3, "mean_absolute_difference_as_percent_of_the_mean_size": 120.0, "mean_absolute_difference_in_changes_between_members_as_percent_of_their_mean_size": 4.5}, "rev-vdW-DF2 against r²SCAN+rVV10": {"on_each_member's_sign": {"agree": 1, "disagree": 0, "too_close_to_tell": 1}, "on_each_pair's_order": {"agree": 1, "disagree": 0}, "mean_difference": 0.215, "mean_absolute_difference_as_percent_of_the_mean_size": 86.0, "mean_absolute_difference_in_changes_between_members_as_percent_of_their_mean_size": 2.3}, "PBE0-D3(BJ) against r²SCAN+rVV10": {"on_each_member's_sign": {"agree": 1, "disagree": 0, "too_close_to_tell": 1}, "on_each_pair's_order": {"agree": 1, "disagree": 0}, "mean_difference": -0.115, "mean_absolute_difference_as_percent_of_the_mean_size": 46.0, "mean_absolute_difference_in_changes_between_members_as_percent_of_their_mean_size": 11.4}}}, {"quantity": "the barrier at the bond with the lowest top, in eV", "methods_and_checks": ["Plane-wave PAW DFT in VASP 6.6.1, at Γ, in periodic amorphous cells with no surface, which a learned potential quenched or annealed and DFT relaxed. The learned potential PET-MAD searched the bonds, and r²SCAN+rVV10 repeated a few. The other methods are single points at its structures. A molecule H–Y splits across a bond M–X, to give M–Y and X–H. It reacts, with no second one to help it, and energies have no zero-point term. A top is a path's highest saddle, and its barrier counts from the lowest minimum found before it, inside the film. A lowest value is among the few bonds that DFT repeated, and a typical one is a mean over about three near the potential's median. Energies over the free gas include the strain of making room in a cell of fixed volume, which a surface would spare, and which can outweigh the bonds' own energies in a dense film or for a large molecule. At a metal, Y usually ends among several cations, of which M is only one and needn't be the nearest, so a film's different bonds can give much the same products. In a silicate X may have no second Si, so that the reaction there cuts no bridge between two Si. These reactions missed our thin check against measurements: the lowest energies of reaction were about 1.1 eV (530%) too low, the measured ones lay between our lowest and typical ones, and one of three orders was wrong. In small molecules all four functionals put such tops about 0.2 eV (15%) under CCSD(T)'s, so their agreement doesn't bound the error. A typical value is also unsure by about 0.2 eV (11 to 27%), from the choice of bonds. In films with a metal, a harder search moved values by up to 0.4 eV (about half their size), and a large molecule's typical ones by far more."], "members": [{"member": "Al–O", "r²SCAN+rVV10": 0.88, "r²SCAN": 0.87, "rev-vdW-DF2": 0.92, "PBE0-D3(BJ)": 0.83}, {"member": "La–O", "note": "M and X stay bonded.", "r²SCAN+rVV10": 0.44, "r²SCAN": 0.44, "rev-vdW-DF2": 0.46, "PBE0-D3(BJ)": 0.45}], "agreement": {"margin": 0.1, "all methods": {"on_each_member's_sign": {"agree": 2, "disagree": 0}, "on_each_pair's_order": {"agree": 1, "disagree": 0}}, "r²SCAN against r²SCAN+rVV10": {"on_each_member's_sign": {"agree": 2, "disagree": 0}, "on_each_pair's_order": {"agree": 1, "disagree": 0}, "mean_difference": -0.005, "mean_absolute_difference_as_percent_of_the_mean_size": 0.8, "mean_absolute_difference_in_changes_between_members_as_percent_of_their_mean_size": 2.3}, "rev-vdW-DF2 against r²SCAN+rVV10": {"on_each_member's_sign": {"agree": 2, "disagree": 0}, "on_each_pair's_order": {"agree": 1, "disagree": 0}, "mean_difference": 0.03, "mean_absolute_difference_as_percent_of_the_mean_size": 4.5, "mean_absolute_difference_in_changes_between_members_as_percent_of_their_mean_size": 4.5}, "PBE0-D3(BJ) against r²SCAN+rVV10": {"on_each_member's_sign": {"agree": 2, "disagree": 0}, "on_each_pair's_order": {"agree": 1, "disagree": 0}, "mean_difference": -0.02, "mean_absolute_difference_as_percent_of_the_mean_size": 4.5, "mean_absolute_difference_in_changes_between_members_as_percent_of_their_mean_size": 13.6}}}, {"quantity": "the lowest energy of reaction, in eV", "methods_and_checks": ["Plane-wave PAW DFT in VASP 6.6.1, at Γ, in periodic amorphous cells with no surface, which a learned potential quenched or annealed and DFT relaxed. The learned potential PET-MAD searched the bonds, and r²SCAN+rVV10 repeated a few. The other methods are single points at its structures. A molecule H–Y splits across a bond M–X, to give M–Y and X–H. It reacts, with no second one to help it, and energies have no zero-point term. A top is a path's highest saddle, and its barrier counts from the lowest minimum found before it, inside the film. A lowest value is among the few bonds that DFT repeated, and a typical one is a mean over about three near the potential's median. Energies over the free gas include the strain of making room in a cell of fixed volume, which a surface would spare, and which can outweigh the bonds' own energies in a dense film or for a large molecule. At a metal, Y usually ends among several cations, of which M is only one and needn't be the nearest, so a film's different bonds can give much the same products. In a silicate X may have no second Si, so that the reaction there cuts no bridge between two Si. These reactions missed our thin check against measurements: the lowest energies of reaction were about 1.1 eV (530%) too low, the measured ones lay between our lowest and typical ones, and one of three orders was wrong. In small molecules all four functionals put such tops about 0.2 eV (15%) under CCSD(T)'s, so their agreement doesn't bound the error. A typical value is also unsure by about 0.2 eV (11 to 27%), from the choice of bonds. In films with a metal, a harder search moved values by up to 0.4 eV (about half their size), and a large molecule's typical ones by far more."], "members": [{"member": "Al–O", "r²SCAN+rVV10": -0.1, "r²SCAN": 0.2, "rev-vdW-DF2": 0.15, "PBE0-D3(BJ)": -0.27}, {"member": "La–O", "note": "M and X stay bonded.", "r²SCAN+rVV10": -0.8, "r²SCAN": -0.48, "rev-vdW-DF2": -0.53, "PBE0-D3(BJ)": -0.88}], "agreement": {"margin": 0.1, "all methods": {"on_each_member's_sign": {"agree": 1, "disagree": 1}, "on_each_pair's_order": {"agree": 1, "disagree": 0}}, "r²SCAN against r²SCAN+rVV10": {"on_each_member's_sign": {"agree": 1, "disagree": 0, "too_close_to_tell": 1}, "on_each_pair's_order": {"agree": 1, "disagree": 0}, "mean_difference": 0.31, "mean_absolute_difference_as_percent_of_the_mean_size": 68.9, "mean_absolute_difference_in_changes_between_members_as_percent_of_their_mean_size": 2.9}, "rev-vdW-DF2 against r²SCAN+rVV10": {"on_each_member's_sign": {"agree": 1, "disagree": 0, "too_close_to_tell": 1}, "on_each_pair's_order": {"agree": 1, "disagree": 0}, "mean_difference": 0.26, "mean_absolute_difference_as_percent_of_the_mean_size": 57.8, "mean_absolute_difference_in_changes_between_members_as_percent_of_their_mean_size": 2.9}, "PBE0-D3(BJ) against r²SCAN+rVV10": {"on_each_member's_sign": {"agree": 1, "disagree": 0, "too_close_to_tell": 1}, "on_each_pair's_order": {"agree": 1, "disagree": 0}, "mean_difference": -0.125, "mean_absolute_difference_as_percent_of_the_mean_size": 27.8, "mean_absolute_difference_in_changes_between_members_as_percent_of_their_mean_size": 12.9}}}, {"quantity": "a typical top over the free gas, in eV", "methods_and_checks": ["Plane-wave PAW DFT in VASP 6.6.1, at Γ, in periodic amorphous cells with no surface, which a learned potential quenched or annealed and DFT relaxed. The learned potential PET-MAD searched the bonds, and r²SCAN+rVV10 repeated a few. The other methods are single points at its structures. A molecule H–Y splits across a bond M–X, to give M–Y and X–H. It reacts, with no second one to help it, and energies have no zero-point term. A top is a path's highest saddle, and its barrier counts from the lowest minimum found before it, inside the film. A lowest value is among the few bonds that DFT repeated, and a typical one is a mean over about three near the potential's median. Energies over the free gas include the strain of making room in a cell of fixed volume, which a surface would spare, and which can outweigh the bonds' own energies in a dense film or for a large molecule. At a metal, Y usually ends among several cations, of which M is only one and needn't be the nearest, so a film's different bonds can give much the same products. In a silicate X may have no second Si, so that the reaction there cuts no bridge between two Si. These reactions missed our thin check against measurements: the lowest energies of reaction were about 1.1 eV (530%) too low, the measured ones lay between our lowest and typical ones, and one of three orders was wrong. In small molecules all four functionals put such tops about 0.2 eV (15%) under CCSD(T)'s, so their agreement doesn't bound the error. A typical value is also unsure by about 0.2 eV (11 to 27%), from the choice of bonds. In films with a metal, a harder search moved values by up to 0.4 eV (about half their size), and a large molecule's typical ones by far more."], "members": [{"member": "Al–O", "note": "It's over 3 bonds. M and X stay bonded at 3 of them. A doubt at one of them: With the gas taken from the path's start, the film relaxes to a form 0.37 eV over its first, so energies over the bare film may be too high by as much, and the barrier off by as much.", "r²SCAN+rVV10": 2.08, "r²SCAN": 2.39, "rev-vdW-DF2": 2.2, "PBE0-D3(BJ)": 1.97}, {"member": "La–O", "note": "It's over 3 bonds. M and X stay bonded at 1 of them. A doubt at one of them: The path's own end is only 0.01 eV under its top, so the way on to the products' lowest form may pass higher. A doubt at one of them: The path's own end is only 0.20 eV under its top, so the way on to the products' lowest form may pass higher.", "r²SCAN+rVV10": 1.81, "r²SCAN": 2.14, "rev-vdW-DF2": 1.95, "PBE0-D3(BJ)": 1.82}], "agreement": {"margin": 0.1, "all methods": {"on_each_member's_sign": {"agree": 2, "disagree": 0}, "on_each_pair's_order": {"agree": 1, "disagree": 0}}, "r²SCAN against r²SCAN+rVV10": {"on_each_member's_sign": {"agree": 2, "disagree": 0}, "on_each_pair's_order": {"agree": 1, "disagree": 0}, "mean_difference": 0.32, "mean_absolute_difference_as_percent_of_the_mean_size": 16.5, "mean_absolute_difference_in_changes_between_members_as_percent_of_their_mean_size": 7.4}, "rev-vdW-DF2 against r²SCAN+rVV10": {"on_each_member's_sign": {"agree": 2, "disagree": 0}, "on_each_pair's_order": {"agree": 1, "disagree": 0}, "mean_difference": 0.13, "mean_absolute_difference_as_percent_of_the_mean_size": 6.7, "mean_absolute_difference_in_changes_between_members_as_percent_of_their_mean_size": 7.4}, "PBE0-D3(BJ) against r²SCAN+rVV10": {"on_each_member's_sign": {"agree": 2, "disagree": 0}, "on_each_pair's_order": {"agree": 1, "disagree": 0}, "mean_difference": -0.05, "mean_absolute_difference_as_percent_of_the_mean_size": 3.1, "mean_absolute_difference_in_changes_between_members_as_percent_of_their_mean_size": 44.4}}}, {"quantity": "a typical energy of reaction, in eV", "methods_and_checks": ["Plane-wave PAW DFT in VASP 6.6.1, at Γ, in periodic amorphous cells with no surface, which a learned potential quenched or annealed and DFT relaxed. The learned potential PET-MAD searched the bonds, and r²SCAN+rVV10 repeated a few. The other methods are single points at its structures. A molecule H–Y splits across a bond M–X, to give M–Y and X–H. It reacts, with no second one to help it, and energies have no zero-point term. A top is a path's highest saddle, and its barrier counts from the lowest minimum found before it, inside the film. A lowest value is among the few bonds that DFT repeated, and a typical one is a mean over about three near the potential's median. Energies over the free gas include the strain of making room in a cell of fixed volume, which a surface would spare, and which can outweigh the bonds' own energies in a dense film or for a large molecule. At a metal, Y usually ends among several cations, of which M is only one and needn't be the nearest, so a film's different bonds can give much the same products. In a silicate X may have no second Si, so that the reaction there cuts no bridge between two Si. These reactions missed our thin check against measurements: the lowest energies of reaction were about 1.1 eV (530%) too low, the measured ones lay between our lowest and typical ones, and one of three orders was wrong. In small molecules all four functionals put such tops about 0.2 eV (15%) under CCSD(T)'s, so their agreement doesn't bound the error. A typical value is also unsure by about 0.2 eV (11 to 27%), from the choice of bonds. In films with a metal, a harder search moved values by up to 0.4 eV (about half their size), and a large molecule's typical ones by far more."], "members": [{"member": "Al–O", "note": "It's over 3 bonds. M and X stay bonded at 3 of them. A doubt at one of them: With the gas taken from the path's start, the film relaxes to a form 0.37 eV over its first, so energies over the bare film may be too high by as much, and the barrier off by as much.", "r²SCAN+rVV10": 1.46, "r²SCAN": 1.77, "rev-vdW-DF2": 1.57, "PBE0-D3(BJ)": 1.35}, {"member": "La–O", "note": "It's over 3 bonds. M and X stay bonded at 1 of them.", "r²SCAN+rVV10": 1.38, "r²SCAN": 1.71, "rev-vdW-DF2": 1.53, "PBE0-D3(BJ)": 1.37}], "agreement": {"margin": 0.1, "all methods": {"on_each_member's_sign": {"agree": 2, "disagree": 0}, "on_each_pair's_order": {"agree": 0, "disagree": 0, "too_close_to_tell": 1}}, "r²SCAN against r²SCAN+rVV10": {"on_each_member's_sign": {"agree": 2, "disagree": 0}, "on_each_pair's_order": {"agree": 0, "disagree": 0, "too_close_to_tell": 1}, "mean_difference": 0.32, "mean_absolute_difference_as_percent_of_the_mean_size": 22.5, "mean_absolute_difference_in_changes_between_members_as_percent_of_their_mean_size": null}, "rev-vdW-DF2 against r²SCAN+rVV10": {"on_each_member's_sign": {"agree": 2, "disagree": 0}, "on_each_pair's_order": {"agree": 0, "disagree": 0, "too_close_to_tell": 1}, "mean_difference": 0.13, "mean_absolute_difference_as_percent_of_the_mean_size": 9.2, "mean_absolute_difference_in_changes_between_members_as_percent_of_their_mean_size": null}, "PBE0-D3(BJ) against r²SCAN+rVV10": {"on_each_member's_sign": {"agree": 2, "disagree": 0}, "on_each_pair's_order": {"agree": 0, "disagree": 0, "too_close_to_tell": 1}, "mean_difference": -0.06, "mean_absolute_difference_as_percent_of_the_mean_size": 4.2, "mean_absolute_difference_in_changes_between_members_as_percent_of_their_mean_size": null}}}]}